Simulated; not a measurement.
{"material": "amorphous SiO₂/largely crystalline HfO₂ with an oxide layer of 75% P and 25% Dy", "family": "dipole layers between amorphous silica and largely crystalline hafnia", "design": {"dopant": "Dy", "codopant": "P", "share": 75}, "added_cations_1e14_per_cm2": {"Dy": 1.81, "P": 5.44}, "method": "Learned potentials made this structure. NEP89 quenched the two films, and PET-MAD relaxed them, and then, with every mass set to 25 u, melted the middle of the stack at 5000 K, held it at 3200 K for 4.5 ps, cooled it to 1400 K in 9 ps and then to 100 K, and relaxed it. r²SCAN in our DFT code at 500 eV (PAW, Γ point, dipole correction) then relaxed it for up to 12 steps, towards 0.12 eV/Å. Atoms tagged 0 stayed where the potentials put them, and those tagged 2 moved as one body. The undoped stacks' and crystalline oxides' values were calculated beforehand in our DFT code, with the same PAW files. A threshold shift is the vacuum step of a blank, which is the same stack with a layer of HfO₂, less this stack's. The learned potential is poor for open 4f shells, so it melted Y in place of Dy, and only the DFT relaxation tells the two apart. There Dy is trivalent, with its 4f electrons held in the core, so their levels are left out of the gap. In trials with P alone, no chain of bonds joined the silica to the hafnia in 3 of 16 cells. The shift of such a cell is that of two separate faces with the oxide between them, and not of a bonded gate stack.", "check_against_measurements": "This method missed its check: for six elements, differences between mean shifts were 0.32 V off, where 0.25 was allowed and predicting no change gives 0.44. That supports a large change's direction, and not its size. The other quantities are unchecked. Measured with Dy alone, in other stacks: about −0.25 V from a 1 nm cap, of which an unknown share reached the interface (Van Elshocht et al., Journal of Vacuum Science and Technology B 27, 209, 2009). No measured shift was compared for P.", "limits": "There is no silicon channel, gate metal or fixed charge, and the layer was put at the interface by hand. The potentials have no explicit long-range electrostatics. PET-MAD's energies favour large dipoles more than r²SCAN's do, so it probably exaggerates differences between layers. The slab's free faces can set its gap. The melt's height is fixed by an assumed volume for each oxide, which the added thickness mostly repeats.", "note": "This is one small glass. Its step scatters from glass to glass by 0.6 to 1.2 V, depending on the layer, so only the mean of many is a prediction. A state's shares are as our DFT code divides it among the atoms, and another division would give other shares.", "caution": "Some of these results are doubtful; see the notes after them.", "zero_of_the_shifts": "The blank only adds HfO₂ to HfO₂, which should shift nothing, yet its vacuum step lies 0.26 ± 0.05 V from that of the stack with no layer, for an unknown cause. So the zero of these shifts is unsure by about that much, and those from the blank were mostly more negative than the measured ones.", "threshold_shift_of_all_cells_V": {"mean": -0.463, "standard_error": 0.103, "cells": 126, "mean_from_the_stack_with_no_layer": -0.189}, "r2SCAN": {"vacuum_step_hafnia_less_silica_eV": -0.356, "slab_gap_eV": 4.324, "highest_filled_state_shares": {"Si": 0.0, "O": 0.96, "Hf": 0.04, "Dy": 0.0, "P": 0.0}, "lowest_empty_state_shares": {"Si": 0.19, "O": 0.69, "Hf": 0.01, "Dy": 0.1, "P": 0.01}, "threshold_shift_V": -1.949, "largest_force_left_eV_per_angstrom": 0.052, "dopants": {"Dy": {"effective_coordination_number": 4.86, "oxygen_bond_angstrom": 2.245, "share_of_its_oxygens_on_Si": 0.3, "share_of_its_oxygens_on_Hf": 0.3}, "P": {"effective_coordination_number": 3.93, "oxygen_bond_angstrom": 1.538, "share_of_its_oxygens_on_Si": 0.22, "share_of_its_oxygens_on_Hf": 0.57}}, "Si_O_Si_bridges": 44, "oxygens_on_one_Si": 8, "O_O_bonds": 0}, "structure_from_the_learned_potentials": {"cell_angstrom": [10.5, 10.5, 30.0], "elements": "Si O Si Si Si O O Si O O Si O O O O O Si O Si O O O O Si O Si Si O O O O Si O O O Si Si Si O O O Si Si Si Si O Si O O O O O O Si O O Si O O O O O O O O O Si O O Si O O Hf Hf O O O O Hf O Hf O O O O O O O Hf O O O O Hf Hf O O O Hf Hf O O Hf Hf O O O Hf O O O O O O O Hf Hf O Hf O O O O O O O O Hf O Hf O Hf Hf O O Hf O Hf O Hf O Hf Hf O O Dy O P O P P P P O O O O O O O O P O O O O Dy O O O", "tags": "00010100000110000111010101100011010000111011011010101100001101001110101121222121112211121121222212212221221122112221221111221112121121122122111111111111111111111111111111", "positions_angstrom": [[4.517, 4.554, 6.158], [3.075, 4.313, 6.851], [4.161, 9.939, 6.175], [7.406, 9.123, 12.517], [8.043, 7.101, 6.241], [4.045, 0.597, 10.259], [4.951, 3.144, 5.501], [3.866, 0.668, 8.656], [1.1, 3.578, 8.518], [8.564, 9.489, 8.606], [5.426, 1.963, 6.518], [9.901, 10.475, 10.828], [10.141, 2.204, 12.373], [9.339, 2.092, 8.246], [1.422, 2.11, 6.411], [8.844, 5.83, 5.644], [1.598, 0.598, 6.991], [5.292, 7.926, 19.146], [2.995, 10.393, 11.288], [7.884, 8.78, 10.978], [9.036, 8.365, 6.303], [3.84, 5.159, 11.601], [6.899, 2.22, 7.084], [10.27, 5.294, 14.408], [2.257, 0.732, 8.47], [4.011, 6.321, 10.482], [9.208, 9.17, 10.088], [7.51, 6.721, 7.738], [4.508, 1.939, 7.872], [8.569, 0.456, 6.349], [2.246, 9.183, 10.524], [1.478, 7.765, 10.53], [5.689, 4.797, 7.265], [2.515, 6.685, 9.827], [2.621, 10.382, 5.956], [6.006, 6.187, 8.037], [9.541, 4.578, 6.36], [8.461, 1.982, 6.865], [6.059, 8.357, 13.086], [5.304, 6.028, 9.52], [10.444, 8.051, 9.982], [9.264, 9.726, 7.139], [3.364, 3.86, 12.472], [1.756, 7.262, 13.612], [1.624, 3.633, 6.965], [1.762, 0.783, 11.861], [0.152, 0.724, 12.053], [5.227, 0.574, 5.703], [4.411, 7.654, 11.296], [0.638, 4.596, 6.1], [1.782, 3.691, 12.058], [5.017, 7.252, 7.316], [7.205, 0.172, 12.824], [4.463, 8.355, 12.734], [9.304, 4.631, 7.993], [4.519, 5.859, 5.167], [5.155, 7.275, 5.69], [0.322, 10.137, 7.184], [9.332, 6.292, 15.218], [3.919, 9.889, 12.54], [6.736, 7.377, 5.306], [10.269, 10.46, 13.462], [4.384, 8.617, 5.268], [4.37, 9.854, 7.814], [8.795, 8.452, 13.252], [9.973, 3.785, 10.448], [0.152, 3.687, 11.929], [8.979, 3.137, 5.843], [1.317, 7.243, 12.062], [10.008, 3.449, 8.878], [4.442, 2.701, 12.28], [10.007, 4.866, 12.837], [3.681, 2.87, 23.313], [2.002, 6.515, 20.656], [8.924, 1.459, 22.828], [3.683, 1.497, 24.787], [1.934, 3.988, 23.011], [9.521, 0.203, 18.936], [0.182, 2.873, 23.308], [1.663, 5.312, 18.939], [5.243, 1.623, 20.639], [1.932, 2.802, 19.223], [5.43, 1.459, 22.827], [3.679, 6.757, 24.758], [3.598, 2.605, 21.253], [3.708, 0.152, 20.692], [9.111, 2.735, 19.295], [1.936, 9.244, 22.999], [5.515, 6.706, 20.682], [5.175, 3.19, 19.289], [7.182, 4.318, 24.832], [0.11, 7.822, 21.182], [3.678, 4.315, 24.833], [0.185, 8.127, 23.279], [5.43, 5.466, 24.397], [8.93, 3.985, 23.016], [9.231, 9.344, 15.466], [3.687, 9.554, 24.817], [8.934, 0.203, 24.405], [9.405, 0.188, 16.981], [5.429, 3.985, 23.021], [0.184, 4.318, 24.826], [7.184, 8.124, 23.283], [3.404, 4.202, 18.745], [0.181, 6.757, 24.751], [5.427, 6.712, 22.805], [9.145, 7.753, 19.003], [8.838, 6.538, 20.634], [5.439, 9.242, 23.002], [1.934, 6.717, 22.801], [4.064, 5.921, 17.548], [7.048, 5.3, 20.511], [7.179, 1.5, 24.788], [0.186, 9.555, 24.817], [0.183, 1.499, 24.778], [9.034, 1.269, 20.667], [3.686, 8.125, 23.281], [7.179, 6.758, 24.76], [7.301, 3.735, 19.127], [3.707, 7.892, 21.176], [9.029, 5.176, 18.937], [0.485, 9.15, 17.442], [8.926, 6.714, 22.802], [7.188, 9.554, 24.822], [7.233, 7.768, 21.207], [3.802, 5.444, 20.354], [0.227, 2.618, 21.184], [1.933, 5.466, 24.39], [7.436, 9.966, 17.51], [7.179, 2.871, 23.314], [0.163, 5.359, 21.016], [0.148, 9.059, 19.594], [8.931, 5.465, 24.392], [1.023, 0.8, 16.617], [7.158, 2.565, 21.052], [5.436, 0.203, 24.406], [1.937, 1.461, 22.826], [0.203, 4.014, 19.592], [8.934, 9.242, 23.0], [1.937, 0.203, 24.403], [0.241, 0.076, 21.043], [1.951, 1.341, 20.712], [3.778, 9.124, 19.317], [6.204, 7.011, 16.332], [8.176, 4.066, 16.71], [8.345, 6.454, 17.147], [7.054, 1.822, 18.111], [4.16, 3.657, 15.431], [10.115, 3.816, 15.155], [5.426, 5.858, 16.897], [8.681, 3.245, 15.538], [6.747, 0.379, 18.52], [9.869, 9.126, 14.126], [5.253, 4.808, 15.668], [6.403, 5.26, 17.95], [1.973, 8.06, 19.375], [7.75, 3.207, 14.328], [3.342, 7.646, 13.736], [0.72, 8.394, 14.271], [3.385, 4.144, 14.152], [7.188, 0.225, 20.035], [1.682, 10.187, 17.423], [4.926, 2.395, 15.115], [1.768, 0.086, 18.961], [5.21, 0.252, 18.695], [1.306, 5.912, 14.364], [6.164, 1.979, 13.381], [8.962, 1.796, 15.957], [3.312, 3.551, 16.675], [3.04, 9.574, 17.189]]}, "structure_after_r2SCAN": {"cell_angstrom": [10.5, 10.5, 30.0], "elements": "Si O Si Si Si O O Si O O Si O O O O O Si O Si O O O O Si O Si Si O O O O Si O O O Si Si Si O O O Si Si Si Si O Si O O O O O O Si O O Si O O O O O O O O O Si O O Si O O Hf Hf O O O O Hf O Hf O O O O O O O Hf O O O O Hf Hf O O O Hf Hf O O Hf Hf O O O Hf O O O O O O O Hf Hf O Hf O O O O O O O O Hf O Hf O Hf Hf O O Hf O Hf O Hf O Hf Hf O O Dy O P O P P P P O O O O O O O O P O O O O Dy O O O", "tags": "00010100000110000111010101100011010000111011011010101100001101001110101121222121112211121121222212212221221122112221221111221112121121122122111111111111111111111111111111", "positions_angstrom": [[4.517, 4.554, 6.158], [3.075, 4.313, 6.851], [4.161, 9.939, 6.175], [7.479, 8.983, 12.432], [8.043, 7.101, 6.241], [4.066, 0.557, 10.244], [4.951, 3.144, 5.501], [3.866, 0.668, 8.656], [1.1, 3.578, 8.518], [8.564, 9.489, 8.606], [5.426, 1.963, 6.518], [9.951, 10.358, 10.833], [10.223, 2.102, 12.336], [9.339, 2.092, 8.246], [1.422, 2.11, 6.411], [8.844, 5.83, 5.644], [1.598, 0.598, 6.991], [5.263, 7.922, 18.845], [3.055, 10.296, 11.274], [7.915, 8.642, 10.885], [9.036, 8.365, 6.303], [3.865, 5.09, 11.537], [6.899, 2.22, 7.084], [10.406, 5.207, 14.29], [2.257, 0.732, 8.47], [4.038, 6.262, 10.448], [9.252, 9.085, 10.055], [7.51, 6.721, 7.738], [4.508, 1.939, 7.872], [8.569, 0.456, 6.349], [2.314, 9.116, 10.452], [1.536, 7.704, 10.462], [5.689, 4.797, 7.265], [2.566, 6.625, 9.747], [2.621, 10.382, 5.956], [6.006, 6.187, 8.037], [9.541, 4.578, 6.36], [8.461, 1.982, 6.865], [6.148, 8.218, 13.018], [5.35, 5.988, 9.51], [10.5, 7.982, 9.903], [9.264, 9.726, 7.139], [3.445, 3.726, 12.326], [1.853, 7.172, 13.548], [1.624, 3.633, 6.965], [1.816, 0.633, 11.896], [0.205, 0.604, 12.062], [5.227, 0.574, 5.703], [4.442, 7.589, 11.255], [0.638, 4.596, 6.1], [1.875, 3.522, 11.867], [5.017, 7.252, 7.316], [7.302, 0.032, 12.738], [4.549, 8.264, 12.702], [9.304, 4.631, 7.993], [4.519, 5.859, 5.167], [5.155, 7.275, 5.69], [0.322, 10.137, 7.184], [9.451, 6.227, 15.033], [4.017, 9.798, 12.492], [6.736, 7.377, 5.306], [10.286, 10.345, 13.46], [4.384, 8.617, 5.268], [4.37, 9.854, 7.814], [8.907, 8.296, 13.083], [9.953, 3.699, 10.44], [0.247, 3.568, 11.861], [8.979, 3.137, 5.843], [1.409, 7.183, 11.996], [10.008, 3.449, 8.878], [4.576, 2.628, 12.098], [10.173, 4.805, 12.716], [3.656, 2.866, 23.038], [1.99, 6.523, 20.381], [8.899, 1.455, 22.553], [3.658, 1.493, 24.513], [1.909, 3.983, 22.736], [9.507, 0.205, 18.656], [0.157, 2.869, 23.034], [1.654, 5.316, 18.68], [5.219, 1.628, 20.379], [1.906, 2.808, 18.967], [5.404, 1.455, 22.552], [3.654, 6.753, 24.484], [3.572, 2.612, 20.971], [3.688, 0.159, 20.417], [9.084, 2.738, 19.04], [1.911, 9.24, 22.724], [5.491, 6.728, 20.412], [5.158, 3.219, 19.058], [7.156, 4.314, 24.557], [0.092, 7.829, 20.9], [3.653, 4.311, 24.558], [0.16, 8.123, 23.004], [5.404, 5.461, 24.122], [8.905, 3.98, 22.742], [9.186, 9.123, 15.344], [3.662, 9.549, 24.542], [8.909, 0.199, 24.13], [9.398, 0.125, 16.728], [5.404, 3.981, 22.746], [0.158, 4.314, 24.551], [7.159, 8.12, 23.009], [3.388, 4.184, 18.507], [0.156, 6.753, 24.476], [5.402, 6.708, 22.53], [9.142, 7.767, 18.711], [8.814, 6.563, 20.363], [5.414, 9.238, 22.727], [1.909, 6.713, 22.526], [4.082, 5.843, 17.235], [7.021, 5.326, 20.256], [7.154, 1.495, 24.514], [0.161, 9.551, 24.542], [0.158, 1.494, 24.504], [9.016, 1.269, 20.402], [3.66, 8.121, 23.006], [7.154, 6.754, 24.485], [7.277, 3.742, 18.905], [3.695, 7.909, 20.893], [9.0, 5.189, 18.689], [0.51, 9.15, 17.17], [8.9, 6.71, 22.527], [7.163, 9.55, 24.548], [7.214, 7.79, 20.919], [3.787, 5.458, 20.087], [0.202, 2.615, 20.909], [1.908, 5.461, 24.115], [7.4, 10.028, 17.206], [7.154, 2.867, 23.039], [0.144, 5.367, 20.755], [0.154, 9.058, 19.317], [8.906, 5.461, 24.117], [1.031, 0.789, 16.308], [7.138, 2.568, 20.794], [5.411, 0.199, 24.131], [1.912, 1.457, 22.551], [0.178, 4.025, 19.34], [8.909, 9.238, 22.725], [1.912, 0.199, 24.128], [0.226, 0.071, 20.763], [1.93, 1.343, 20.443], [3.771, 9.139, 19.03], [6.213, 6.913, 15.993], [8.225, 4.066, 16.43], [8.348, 6.436, 16.894], [6.992, 1.875, 17.848], [4.239, 3.49, 15.243], [10.218, 3.716, 14.986], [5.45, 5.774, 16.604], [8.742, 3.205, 15.304], [6.716, 0.427, 18.235], [9.912, 8.959, 14.041], [5.308, 4.666, 15.422], [6.431, 5.24, 17.678], [1.968, 8.065, 19.096], [7.865, 3.195, 14.05], [3.429, 7.563, 13.697], [0.785, 8.282, 14.196], [3.403, 3.944, 13.994], [7.176, 0.251, 19.738], [1.691, 10.204, 17.142], [5.034, 2.248, 14.909], [1.763, 0.106, 18.673], [5.187, 0.265, 18.412], [1.447, 5.803, 14.281], [6.299, 1.897, 13.201], [8.939, 1.742, 15.72], [3.4, 3.384, 16.485], [3.048, 9.594, 16.906]]}, "notes_on_the_results": {"known_limit": "Where our DFT code holds a lanthanide's 4f shell in the core, it uses pslibrary's PAW files with an added f projector. That projector was set by agreement with VASP, so a repeat in VASP isn't wholly independent. "}, "run_times": ["melt and quench of 2 cells with the learned potential PET-MAD, 64 runs (170 atoms): 3,767 to 6,128 s each on 4 vCPUs (AMD EPYC).", "r²SCAN relaxation in our DFT code, 128 runs (170 atoms): 126 to 942 s each on 16 vCPUs (AMD EPYC, Intel Xeon).", "HSE06 single point in our DFT code, 4 runs (170 atoms): 458 to 932 s each on 16 vCPUs (AMD EPYC, Intel Xeon)."]}